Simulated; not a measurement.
{"material": "amorphous Si₀.₉Be₀.₁O₁.₉ on Si", "family": "amorphous insulators on silicon, germanium and other cubic channels", "design": {"channel": "Si", "host": "Si", "guest": "Be", "share": 0.1, "nitrogen": 0}, "what": "one cell of amorphous Si₀.₉Be₀.₁O₁.₉", "formula": "Be4O76Si36", "method": "Quenched from the melt with the learned potential PET-MAD, which also gave the vibrations, and relaxed with its cell in r²SCAN (our DFT code). The gap with vibrations is from one snapshot, so its difference from the gap at rest is noisy. A gap is at Γ. It passes over one filled level for every 20 anions, and up to as many empty ones that are spread over fewer than ten atoms. The optical permittivity is from r²SCAN in VASP.", "check_against_measurements": {"summary": "This method failed its check, against internal photoemission from one group on 12 channels and photoemission from seven groups on silicon. Between channels, a change in the insulator's conduction edge over the channel's valence edge was 0.68 eV off (root mean square), where 0.5 was allowed and predicting no change gives 0.70. A change of insulator was 0.69 eV off for electrons, against 0.64, and 0.87 for holes, against 0.92. Without silica, both were about twice as far off as predicting no change. Against internal photoemission, the conduction edges of insulators other than silica lay 0.5 eV too low on silicon, on average, and 0.5 eV too high on germanium. Barriers for holes were 0.7 eV too high on average, and Al₂O₃'s and HfO₂'s on silicon 0.9 to 2.3 eV too high. Nine of the alloy channels weren't compared, SiGe among them. The channel's gap, which the barrier for electrons subtracts, is unchecked, as are the density, the permittivity and the bonds.", "properties": {}}, "caveats": ["By our own rule, a cell is partly crystallised if its cations' strongest Bragg peak is over half a perfect crystal's. Glassy ones have 0.15 to 0.4 of it, and some lie between.", "The hybrid's gaps of these glasses can miss those of real films by about 2 eV either way. Silica's is 9.9 eV against a measured 8.9 (Afanas'ev and Stesmans, 2000)."], "quench_ps": 13.8, "partly_crystallised": false, "density_g_cm3": 2.202, "optical_permittivity_zz": 2.14, "gap_ev": {"r2scan": 5.844, "hse06": 6.965, "dielectric_dependent_pbe0": 9.993, "dielectric_dependent_pbe0_with_vibrations": 9.712}, "cations": {"Be": {"anions_around": 2.75, "median_bond_angstrom": 1.488}, "Si": {"anions_around": 4.0, "median_bond_angstrom": 1.619}}, "largest_force_left_ev_angstrom": 0.043, "structure_from_learned_potential": {"lattice_angstrom": [[11.864, 0.0, 0.0], [0.0, 11.864, 0.0], [0.0, 0.0, 11.864]], "sites_fractional": [["O", 0.7208, 0.9919, 0.7856], ["Si", 0.7784, 0.9843, 0.9122], ["O", 0.9846, 0.1417, 0.4909], ["Si", 0.7578, 0.2209, 0.0093], ["Si", 0.2277, 0.8772, 0.189], ["O", 0.9067, 0.4515, 0.4011], ["O", 0.843, 0.2482, 0.6325], ["Si", 0.6608, 0.2929, 0.2487], ["Be", 0.0007, 0.8168, 0.097], ["O", 0.1565, 0.992, 0.5654], ["O", 0.8658, 0.7023, 0.5322], ["O", 0.5327, 0.9145, 0.8597], ["O", 0.2714, 0.4662, 0.5595], ["O", 0.3302, 0.8494, 0.1012], ["Si", 0.5141, 0.4582, 0.7717], ["O", 0.017, 0.6208, 0.3137], ["O", 0.7846, 0.9753, 0.312], ["Si", 0.7136, 0.067, 0.3886], ["O", 0.9117, 0.806, 0.2202], ["O", 0.1622, 0.2054, 0.605], ["O", 0.588, 0.0306, 0.4269], ["Si", 0.4179, 0.2923, 0.3333], ["O", 0.6125, 0.7107, 0.8563], ["Si", 0.7054, 0.6141, 0.8267], ["O", 0.1073, 0.2196, 0.2194], ["O", 0.0796, 0.1702, 0.9885], ["Si", 0.7818, 0.5005, 0.3742], ["Be", 0.9279, 0.7966, 0.4962], ["O", 0.2505, 0.2189, 0.8226], ["Si", 0.4296, 0.7563, 0.1065], ["O", 0.2325, 0.5279, 0.9577], ["Be", 0.8967, 0.2947, 0.7373], ["Si", 0.1899, 0.4084, 0.0038], ["O", 0.9501, 0.7791, 0.9885], ["O", 0.4348, 0.3728, 0.4429], ["Si", 0.5628, 0.2153, 0.8432], ["O", 0.2955, 0.3183, 0.0041], ["O", 0.5247, 0.3092, 0.2517], ["O", 0.3232, 0.0744, 0.6891], ["O", 0.997, 0.0219, 0.2542], ["Si", 0.2741, 0.1996, 0.6832], ["O", 0.9567, 0.2015, 0.8148], ["Si", 0.9722, 0.0662, 0.7927], ["O", 0.7624, 0.6311, 0.705], ["Si", 0.1177, 0.0906, 0.2636], ["O", 0.7769, 0.0761, 0.5077], ["Si", 0.9105, 0.6616, 0.2365], ["Si", 0.0301, 0.5083, 0.3936], ["O", 0.2105, 0.0138, 0.2005], ["O", 0.1248, 0.4924, 0.7297], ["O", 0.2685, 0.8221, 0.312], ["O", 0.7033, 0.1856, 0.3225], ["Si", 0.3407, 0.6007, 0.92], ["Si", 0.4548, 0.0361, 0.3995], ["O", 0.4158, 0.1618, 0.371], ["O", 0.1148, 0.4128, 0.3459], ["O", 0.9201, 0.4144, 0.7726], ["O", 0.6833, 0.2469, 0.8943], ["O", 0.5514, 0.1138, 0.7519], ["Si", 0.1141, 0.1121, 0.5133], ["O", 0.3719, 0.9911, 0.4987], ["O", 0.3635, 0.2855, 0.6342], ["O", 0.2249, 0.6646, 0.6338], ["O", 0.9205, 0.6079, 0.1121], ["O", 0.4485, 0.7132, 0.6609], ["O", 0.5527, 0.9118, 0.639], ["O", 0.0747, 0.5489, 0.516], ["O", 0.0825, 0.3774, 0.9197], ["O", 0.2815, 0.0858, 0.9713], ["Si", 0.7487, 0.6481, 0.5709], ["Si", 0.1683, 0.3396, 0.2443], ["Si", 0.8778, 0.1324, 0.5772], ["O", 0.4201, 0.5167, 0.8494], ["O", 0.7972, 0.6161, 0.2978], ["O", 0.7294, 0.8682, 0.9629], ["O", 0.5438, 0.8039, 0.0523], ["O", 0.4821, 0.4731, 0.6387], ["O", 0.6907, 0.2687, 0.1188], ["Si", 0.2868, 0.9747, 0.6035], ["Si", 0.9126, 0.9255, 0.3037], ["Si", 0.525, 0.7898, 0.5764], ["Si", 0.4052, 0.8176, 0.3325], ["O", 0.3969, 0.6447, 0.0352], ["O", 0.0064, 0.5826, 0.8991], ["O", 0.8784, 0.2758, 0.0066], ["O", 0.4718, 0.1874, 0.944], ["O", 0.3014, 0.322, 0.2699], ["O", 0.7241, 0.5369, 0.4932], ["O", 0.4544, 0.7295, 0.2393], ["O", 0.6443, 0.7334, 0.5505], ["O", 0.1503, 0.4156, 0.1323], ["O", 0.4544, 0.7898, 0.4574], ["O", 0.7945, 0.6165, 0.9281], ["Si", 0.9175, 0.6495, 0.9789], ["Si", 0.028, 0.4706, 0.8255], ["Be", 0.9866, 0.2516, 0.9432], ["Si", 0.5874, 0.9814, 0.7526], ["O", 0.4435, 0.9456, 0.2985], ["O", 0.2951, 0.8628, 0.6761], ["O", 0.5083, 0.3249, 0.7889], ["O", 0.1081, 0.0371, 0.8093], ["O", 0.7533, 0.0818, 0.0046], ["O", 0.3085, 0.7041, 0.8364], ["O", 0.9115, 0.9887, 0.8858], ["Si", 0.1638, 0.1112, 0.9073], ["Si", 0.3402, 0.2071, 0.9426], ["O", 0.1684, 0.1123, 0.3895], ["O", 0.1151, 0.8249, 0.1423], ["Si", 0.3196, 0.7329, 0.7033], ["Si", 0.1712, 0.5417, 0.6114], ["Si", 0.3898, 0.4017, 0.5672], ["Si", 0.6039, 0.8227, 0.9337], ["O", 0.9603, 0.8863, 0.4232], ["O", 0.7132, 0.407, 0.3034], ["O", 0.9278, 0.0394, 0.6681], ["O", 0.6361, 0.4979, 0.8129]]}, "structure_after_r2scan": {"lattice_angstrom": [[12.132, 0.032, -0.159], [0.032, 11.899, -0.304], [-0.159, -0.304, 11.831]], "sites_fractional": [["O", 0.7236, 0.9833, 0.7869], ["Si", 0.7811, 0.9805, 0.9145], ["O", 0.9853, 0.1163, 0.493], ["Si", 0.75, 0.2212, 0.0176], ["Si", 0.2259, 0.8664, 0.1867], ["O", 0.9148, 0.4501, 0.3876], ["O", 0.8522, 0.2338, 0.6311], ["Si", 0.6602, 0.2903, 0.2617], ["Be", 0.9997, 0.8095, 0.1004], ["O", 0.1698, 0.9848, 0.5592], ["O", 0.8569, 0.7302, 0.5498], ["O", 0.5375, 0.9253, 0.863], ["O", 0.2595, 0.4656, 0.5558], ["O", 0.3252, 0.8387, 0.0983], ["Si", 0.5106, 0.4571, 0.7665], ["O", 0.0196, 0.6172, 0.3056], ["O", 0.7876, 0.9784, 0.304], ["Si", 0.7151, 0.065, 0.3875], ["O", 0.9144, 0.8027, 0.2206], ["O", 0.1533, 0.1981, 0.6089], ["O", 0.5905, 0.0323, 0.4191], ["Si", 0.4149, 0.2831, 0.3342], ["O", 0.6072, 0.7194, 0.8636], ["Si", 0.6968, 0.6234, 0.8269], ["O", 0.1132, 0.213, 0.2175], ["O", 0.0739, 0.1878, 0.9912], ["Si", 0.7919, 0.5025, 0.3727], ["Be", 0.917, 0.8187, 0.5065], ["O", 0.2372, 0.2219, 0.8262], ["Si", 0.4361, 0.7624, 0.103], ["O", 0.2453, 0.5489, 0.9768], ["Be", 0.9025, 0.2841, 0.7383], ["Si", 0.2014, 0.4256, 0.004], ["O", 0.9422, 0.7784, 0.991], ["O", 0.4197, 0.3589, 0.451], ["Si", 0.5612, 0.2171, 0.8355], ["O", 0.3073, 0.338, 0.9992], ["O", 0.5268, 0.3027, 0.2675], ["O", 0.3217, 0.0816, 0.6929], ["O", 0.9983, 0.0176, 0.2525], ["Si", 0.2636, 0.2021, 0.6875], ["O", 0.9395, 0.1889, 0.8243], ["Si", 0.9677, 0.0553, 0.7978], ["O", 0.7534, 0.6437, 0.7085], ["Si", 0.1179, 0.0856, 0.2615], ["O", 0.7784, 0.06, 0.5084], ["Si", 0.912, 0.6592, 0.2339], ["Si", 0.0349, 0.5084, 0.3844], ["O", 0.2068, 0.0032, 0.1998], ["O", 0.1205, 0.5119, 0.724], ["O", 0.2704, 0.8146, 0.308], ["O", 0.7082, 0.1882, 0.3356], ["Si", 0.3501, 0.6022, 0.9171], ["Si", 0.4579, 0.0336, 0.4], ["O", 0.4116, 0.1529, 0.3643], ["O", 0.1206, 0.4125, 0.3398], ["O", 0.9368, 0.4017, 0.7683], ["O", 0.6716, 0.2461, 0.9068], ["O", 0.5598, 0.1098, 0.7458], ["Si", 0.1149, 0.0997, 0.5127], ["O", 0.3846, 0.9959, 0.5054], ["O", 0.3447, 0.2952, 0.6488], ["O", 0.2292, 0.671, 0.6275], ["O", 0.9165, 0.6059, 0.1066], ["O", 0.451, 0.7102, 0.657], ["O", 0.556, 0.9044, 0.6394], ["O", 0.0731, 0.5578, 0.5091], ["O", 0.1069, 0.3969, 0.9084], ["O", 0.2738, 0.1068, 0.9802], ["Si", 0.75, 0.6589, 0.5741], ["Si", 0.1733, 0.335, 0.2379], ["Si", 0.882, 0.1142, 0.5776], ["O", 0.4133, 0.5011, 0.8487], ["O", 0.8042, 0.615, 0.2971], ["O", 0.7283, 0.873, 0.9699], ["O", 0.5406, 0.829, 0.0586], ["O", 0.4678, 0.475, 0.6376], ["O", 0.686, 0.2613, 0.1309], ["Si", 0.2976, 0.9759, 0.6039], ["Si", 0.9132, 0.9268, 0.3023], ["Si", 0.5235, 0.7831, 0.5734], ["Si", 0.4039, 0.8117, 0.3305], ["O", 0.4267, 0.6511, 0.0204], ["O", 0.9974, 0.584, 0.8945], ["O", 0.8667, 0.2796, 0.0164], ["O", 0.461, 0.1959, 0.9221], ["O", 0.3045, 0.3143, 0.2627], ["O", 0.7473, 0.5426, 0.496], ["O", 0.4575, 0.7281, 0.2335], ["O", 0.6374, 0.7242, 0.5409], ["O", 0.1565, 0.4118, 0.1289], ["O", 0.4489, 0.7852, 0.4564], ["O", 0.7881, 0.6177, 0.9265], ["Si", 0.9108, 0.649, 0.9759], ["Si", 0.0357, 0.4742, 0.8203], ["Be", 0.9634, 0.2363, 0.9526], ["Si", 0.5923, 0.9783, 0.7532], ["O", 0.4405, 0.9378, 0.3007], ["O", 0.3096, 0.867, 0.677], ["O", 0.5268, 0.3241, 0.7688], ["O", 0.1026, 0.0396, 0.8182], ["O", 0.7585, 0.0837, 0.0048], ["O", 0.3189, 0.7005, 0.8306], ["O", 0.9114, 0.9792, 0.8885], ["Si", 0.1575, 0.1261, 0.9117], ["Si", 0.3352, 0.2189, 0.9401], ["O", 0.1651, 0.1101, 0.3902], ["O", 0.1145, 0.8114, 0.1418], ["Si", 0.3265, 0.7351, 0.7], ["Si", 0.1677, 0.5511, 0.6066], ["Si", 0.3736, 0.4001, 0.5712], ["Si", 0.602, 0.8349, 0.941], ["O", 0.9567, 0.8908, 0.4235], ["O", 0.7134, 0.4084, 0.3103], ["O", 0.9287, 0.0233, 0.6695], ["O", 0.6265, 0.5099, 0.8061]]}, "run_times": ["r²SCAN and HSE06 on the channel's crystal in our DFT code (8 atoms): 26 s on 16 vCPUs (Intel Xeon).", "melt, quench and vibrations of the glass with PET-MAD, 6 runs (116 atoms): 2,391 to 2,605 s each on 4 vCPUs (AMD EPYC).", "r²SCAN relaxation of the glass in our DFT code, 6 runs (116 atoms): 122 to 390 s each on 16 vCPUs (AMD EPYC, Intel Xeon).", "levels of the glass in our DFT code, once with HSE06 and twice with dielectric-dependent PBE0, 6 runs (116 atoms): 245 to 318 s each on 16 vCPUs (AMD EPYC, Intel Xeon).", "melt and quench of the insulator on the channel with PET-MAD, 10 runs (232 atoms): 1,184 to 1,641 s each on 16 vCPUs (AMD EPYC).", "r²SCAN relaxation of the stack in our DFT code, 10 runs (232 atoms): 97 to 376 s each on 16 vCPUs (AMD EPYC, Intel Xeon)."]}